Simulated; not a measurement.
{"formula": "Ga2SbAs", "space_group": "P-4m2", "property": "self-trapping of a carrier as a small polaron", "of": {"carrier": "electron"}, "method": {"name": "r²SCAN+rVV10 supercell at one k-point, searched from several distortions in PBEsol, with the carrier's self-interaction avoided by taking its energy from an orbital of the distorted, neutral cell and its forces from a run with a twentieth of it", "program": "VASP 6.6.1, with our DFT code for the permittivities", "known_error": "In 34 cases in oxides and halides, of which only three were free holes, it agreed with measurement on whether a carrier traps itself."}, "notes": ["A starting distortion around a single atom was calculated for Ga, and for no other element.", "The values leave out spin–orbit coupling.", "The remaining notes are on the crystal's structure and ground state.", "The ground state's two gaps alone don't show whether spin–orbit coupling has inverted the bands.", "With spin–orbit coupling a gap in r²SCAN+rVV10 is usually too narrow, unless the bands are inverted, so it needn't be nearer the real one than the gap without."], "caution": "The crystal's structure or ground state is in some doubt; see the notes after the results.", "values": {"trapping_energy_eV": 0.0}, "structure": {"cell": {"a": 4.157, "c": 5.88}, "sites": [["Ga", "2g", 0, 0.5, 0.2672], ["Sb", "1a", 0, 0, 0], ["As", "1c", 0.5, 0.5, 0.5]], "relaxed_in": "r²SCAN+rVV10", "starting_structure": "an ordered model of a disordered alloy, made by putting other elements into a structure from the Materials Project or the Crystallography Open Database and relaxing it with the learned potential PET-OMat"}, "ground_state": {"method": "r²SCAN+rVV10", "program": "our DFT code", "energy_above_hull_meV_per_atom": 35, "magnetic_order": "none"}, "notes_on_the_results": {"notes": ["The supercell has 48 atoms, and its images lie 11.0 Å apart. In that cell, at one mean-value k-point, away from Γ, VASP relaxed two starting distortions with PBEsol, in which none bound the electron, and then the likeliest of them with r²SCAN+rVV10. In r²SCAN+rVV10, at that k-point, the undistorted cell's lowest empty orbital is 59% on Ga, 28% on As and 13% on Sb, counting only what lies within spheres about the atoms, which would miss much of it if it is s-like.", "No self-trapped electron was found. From the likeliest starting structure it spread too far to count as localised in both functionals, even when the forces that it exerts on the atoms were artificially increased. So the trapping energy is given as 0. A large polaron, wider than the cell, isn't ruled out.", "The remaining notes are on the crystal's structure and ground state.", "In r²SCAN+rVV10, a gap as narrow as this crystal's is often half the real one, or less."]}, "run_times": {"this_property": ["Our DFT code, r²SCAN single point, 2 runs (4 atoms): 5 s (96 k-points) and 7 s (392 k-points) on 4 vCPUs (AMD EPYC).", "Our DFT code, r²SCAN single point with band energies, 3 runs (4 atoms, 216 k-points): from 7 s (bands at 13 k-points) to 9 s (bands at 138 k-points) on 4 vCPUs (AMD EPYC), summing to 23 s.", "Our DFT code, r²SCAN DFPT Γ-point phonons, permittivity and Born charges with their ground state (4 atoms, 392 k-points, 4,400-point k-mesh for the density and further k-points of its own for the field's response): 47 s on 16 vCPUs (AMD EPYC)."]}}